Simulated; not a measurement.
{"formula": "YbTe", "space_group": "Fm-3m", "property": "the optical frequencies, with the atoms that move in each", "method": {"name": "lattice dynamics at Γ, starting from the crystal as relaxed in PBE0", "program": "our DFT code", "run_in": "PBE0", "as_run": ["Our DFT code calculated the vibrations at Γ by perturbation theory in PBE0, for the relaxed crystal."], "in_general": "The harmonic frequencies at the zone centre of the primitive cell are calculated in the ground state's own method and magnetic order, for a metal or an insulator. They leave out the longitudinal shift, anharmonicity and the rest of the zone, so they can't show that a crystal is stable. Against 15 or more crystals' measurements, r²SCAN's and HSE06's highest frequency was typically 2 or 3% off, more if soft. Our DFT code gives the force constants, or VASP the forces on displaced atoms, from which our own scripts take them. The scripts impose the crystal's symmetry and the acoustic sum rule, and find the modes."}, "notes": ["Our DFT code calculated the vibrations at Γ by perturbation theory in PBE0, for the relaxed crystal."], "values": {"lowest_optical_vibration_at_Γ_in_cm⁻¹": 103, "highest_vibration_at_Γ_without_the_longitudinal_shift_in_cm⁻¹": 103}, "structure": {"cell": {"a": 6.4}, "sites": [["Yb", "4a", 0, 0, 0], ["Te", "4b", 0.5, 0.5, 0.5]], "relaxed_in": "PBE0", "starting_structure": "a measured one from the Crystallography Open Database"}, "notes_on_the_results": {"notes": ["Optical vibrations at Γ in cm⁻¹: 103 (×3). Its kinetic energy is 58% Te and 42% Yb.", "Each element's frequency in cm⁻¹, if one of its atoms moved in every primitive cell, all in step, with the other atoms held, as a root mean square over sites and directions: Yb 67 and Te 78. The root mean square of all the frequencies at Γ, with the three acoustic ones as zero, is 73 cm⁻¹."]}, "run_times": {"this_calculation": ["Our DFT code, PBE0 DFPT Γ-point phonons with their ground state (2 atoms, 8×8×8 k-mesh): 67 s on 32 vCPUs (Intel Xeon)."]}}